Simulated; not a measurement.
{"formula": "MgCdSeS", "space_group": "P3m1", "property": "dielectric response", "method": {"name": "r²SCAN perturbation theory for the field, and r²SCAN+rVV10 finite displacements for the vibrations, at 0 K", "program": "dft", "known_error": "In our tests against measurements, in r²SCAN, electronic permittivities of main-group and closed-shell compounds were typically 4% too high (65 crystals), and static ones under 20 were 4% off (85, mostly measured at room temperature)."}, "notes": ["The indices and the reflectance, at normal incidence, hold well below the gap and above the vibrations, and the polarisability is by Clausius and Mossotti's relation. A single permittivity is a mean over directions, and the single index and the reflectance follow from the mean electronic permittivity. The principal indices are listed lowest first, and the birefringence is their spread.", "Tensors have x along a and y in the plane of a and b, and a Born tensor is that of the atom at its site's listed position, with a row for each direction of the field.", "The listed frequencies are harmonic, at Γ and transverse, with each degenerate set given once. Stability away from Γ wasn't calculated.", "The static permittivity is for a cell that keeps its shape, so it leaves out any part from a piezoelectric strain.", "The remaining notes are on the crystal's structure and ground state.", "The gap in r²SCAN+rVV10 is typically 20 to 30% too narrow, by our tests."], "structure": {"cell": {"a": 4.176, "c": 6.747}, "sites": [["Mg", "1a", 0, 0, 0], ["Cd", "1b", "1/3", "2/3", 0.4843], ["Se", "1b", "1/3", "2/3", 0.876], ["S", "1a", 0, 0, 0.3619]], "relaxed_in": "r²SCAN+rVV10", "starting_structure": "a calculated one from the Open Quantum Materials Database"}, "values": {"static_permittivity": 7.67, "electronic_permittivity": 4.79, "ionic_permittivity": 2.88, "refractive_index": 2.19, "principal_refractive_indices": [2.18, 2.18, 2.204], "birefringence": 0.024, "reflectance_below_the_gap": 0.139, "electronic_polarisability_Å3_per_formula_unit": 13.6, "static_permittivity_tensor": [[7.56, 0, 0], [0, 7.56, 0], [0, 0, 7.9]], "electronic_permittivity_tensor": [[4.75, 0, 0], [0, 4.75, 0], [0, 0, 4.86]], "born_charges_e": [{"site": "Mg", "mean": 1.91, "tensor": [[1.84, 0, 0], [0, 1.84, 0], [0, 0, 2.03]]}, {"site": "Cd", "mean": 2.15, "tensor": [[2.15, 0, 0], [0, 2.15, 0], [0, 0, 2.14]]}, {"site": "Se", "mean": -1.87, "tensor": [[-1.81, 0, 0], [0, -1.81, 0], [0, 0, -1.98]]}, {"site": "S", "mean": -2.19, "tensor": [[-2.18, 0, 0], [0, -2.18, 0], [0, 0, -2.19]]}], "infrared_active_frequencies_cm-1": [49, 164, 212, 237, 286, 339], "permittivity_that_each_adds": [0.11, 0.55, 0.04, 0.96, 0.8, 0.43], "other_optical_frequencies_cm-1": [], "highest_polar_longitudinal_frequency_cm-1": 385}, "ground_state": {"method": "r²SCAN+rVV10", "program": "dft", "energy_above_hull_meV_per_atom": 79, "magnetic_order": "none"}, "notes_on_the_results": {"notes": ["Of the 2.88 that the ions add to the mean permittivity, 0.96 comes from the vibration at 237 cm⁻¹ (kinetic energy 81% S and 19% Cd), 0.80 from that at 286 cm⁻¹ (77% Mg and 23% Se) and 0.55 from that at 164 cm⁻¹ (54% Cd, 30% Se and 11% S). The lowest vibration that adds 0.1 or more is at 49 cm⁻¹ (45% Se, 36% Cd and 13% Mg), and adds 0.11. The polar vibrations' mean frequency, weighted by what each adds and taken over inverse squares, is 173 cm⁻¹.", "The lowest optical vibration's kinetic energy is 45% Se, 36% Cd and 13% Mg, and the highest one's 60% Mg and 40% S."]}, "run_times": {"this_property": ["r²SCAN+rVV10 finite-difference Γ-point phonons with their ground state (4 atoms, 196 k-points): 15 s on 16 vCPUs (Intel Xeon).", "r²SCAN DFPT permittivity and Born charges with their ground state (4 atoms, 196 k-points, further k-points of its own for the field's response): 26 s on 4 vCPUs (Intel Xeon).", "Together these used 5.7 vCPU-minutes."]}}